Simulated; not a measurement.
{"material": "Mg on CdSe(10-10)", "family": "semiconductors under one contact", "design": {"semiconductor": "CdSe", "face": "(10-10)", "contact": "Mg"}, "name": "Mg on CdSe(10-10)", "semiconductor": "CdSe", "semiconductor_face": "(10-10)", "contact": "Mg", "contact_structure": "hcp", "contact_space_group": "P6_3/mmc", "spin": "none, so any magnetic order is left out", "terminating_element": null, "segregated_element": null, "method": "Periodic cells of alternating semiconductor and contact, each with two interfaces and its own orientation of the contact, which takes the strain. The learned potential PET-MAD chose each cell's endings and arrangement. Our DFT code then relaxed all but the semiconductor's middle in r²SCAN (PAW, 480 eV). A barrier joins r²SCAN's Fermi level to the bulk's HSE06 band edges through the electrostatic potential in that middle, with spin–orbit coupling in the valence edge. It and the interface energy are means of the cell's two interfaces. The interface energy is against the bulk semiconductor and the strained contact, whose strain energy is the learned potential's, at the chemical potentials given, which are in the middle of any range that is left free, and against the pure element for any added atoms. That with no reservoir has each cell at the potentials that favour it least, of those that the two crystals allow. A relaxation has settled once its forces are under 0.12 eV/Å and the next step promises under 0.03 eV, or once they are under 0.35 eV/Å and two steps have gained under 0.03 eV.", "check_against_measurements": {"summary": "The calculated electron barriers were compared with 84 published values, for cleanly laid metals and a few silicides on 16 semiconductors, and their difference between two semiconductors under one contact was 0.42 eV off (root mean square), or 0.38 eV without two partly finished cases. Diamond, SiC, GaN and ZnO were then set aside, as their barriers had been 0.6 to 1.2 eV off in separate checks of changing the contact, and on the other eleven it was 0.30 eV off, against 0.58 eV for predicting none, with barriers that were 0.16 eV too low on average, and nearly 0.4 eV on ZnS, ZnTe and CdTe. The difference between two contacts on one III–V crystal was worse than predicting none, and so was that between two nitrides or other such compounds on Si or Ge. On Ge, counting a later comparison, six of the seven contacts that were calculated under 0.35 eV measure 0.49 to 0.60. The ordered alloys, InAs, GaSb, AlSb, AlP, BP, BAs, BeTe, CdSe, the polar faces of CdS, compound contacts on any of these but Si and Ge, hole barriers, interface energies and the effect of changing the face are unchecked.", "properties": {"electron barrier": {"bar": "missed, with an error in a change of 0.42 eV, against a bar of 0.40 and 1.50 for predicting no change, once two partly finished cases are counted", "least_change_taken_as_resolved": "0.45 eV"}}, "failed": {"a barrier's change between two contacts on one III–V crystal": "an error in a change of 0.22 eV, against a bar of 0.40 and 0.17 for predicting no change", "a barrier's change between two nitrides or other such compounds on Si or Ge": "an error in a change of 0.36 eV, against a bar of 0.40 and 0.26 for predicting no change"}}, "notes": ["every interface is clean and at 0 K; the search lets the outer 3 to 4 Å of each crystal mix, which for a reactive metal can take up most or all of the contact, as that may be only 11 Å thick", "the search is short and can miss the lowest arrangement, and the barriers have no image lowering or band bending", "the k-mesh is shifted to leave out the zone's centre, so states at a band's very edge aren't sampled; a negative barrier means that the Fermi level lies in the band, and its size is rough", "VASP supplied the band edges' small steps from the k-mesh to the true extrema, and the spin–orbit shift"], "caution": "Some of these results are doubtful; see the notes after them.", "electron_barrier_eV": -0.36, "hole_barrier_eV": 1.77, "hse06_band_gap_eV": 1.41, "interface_energy_J_per_m2": -1.39, "interface_energy_with_no_reservoir_J_per_m2": -0.6, "values_are": "means over the cells", "cells_without_a_result": 0, "barrier_standard_error_eV": 0.14, "barrier_standard_error_is": "from the 0.14 eV by which such a contact's cells usually scatter", "chemical_potentials_against_the_elements_eV": {"Cd": -0.76, "Se": -0.76, "Mg": 0.0}, "cells": [{"contact_face": "(0001)", "contact_strains_percent": [3.3, -2.8], "area_angstrom2": 61.6, "formula": "Cd22Mg39Se30", "electron_barrier_eV": -0.36, "hole_barrier_eV": 1.77, "interface_energy_J_per_m2": -1.39, "k_mesh": [4, 4, 1], "largest_force_eV_per_angstrom": 0.035, "relaxation_settled": true, "thickest_mixed_layer_angstrom": 3.9, "contact_atoms": 39, "contact_atoms_over_3.6_angstrom_from_the_semiconductors": 19, "structure_from_the_learned_potential": {"lattice_angstrom": [[4.346, 7.089, 0.0], [-4.346, 7.089, 0.0], [2.1, 3.004, 39.674]], "species": ["Mg", "Mg", "Mg", "Mg", "Mg", "Mg", "Mg", "Cd", "Mg", "Se", "Mg", "Mg", "Mg", "Se", "Se", "Mg", "Se", "Se", "Mg", "Mg", "Se", "Se", "Cd", "Cd", "Cd", "Se", "Cd", "Se", "Cd", "Se", "Cd", "Se", "Cd", "Se", "Cd", "Se", "Cd", "Se", "Cd", "Se", "Cd", "Se", "Cd", "Se", "Cd", "Se", "Cd", "Se", "Cd", "Se", "Cd", "Se", "Cd", "Se", "Cd", "Se", "Se", "Cd", "Cd", "Se", "Cd", "Se", "Mg", "Se", "Se", "Se", "Mg", "Mg", "Mg", "Se", "Mg", "Mg", "Mg", "Mg", "Mg", "Mg", "Mg", "Mg", "Mg", "Mg", "Mg", "Mg", "Mg", "Mg", "Mg", "Mg", "Mg", "Mg", "Mg", "Mg", "Mg"], "cartesian_positions_angstrom": [[0.492, 1.608, -16.98], [-0.136, 12.755, -16.941], [-0.642, 9.712, -16.863], [1.264, 4.512, -16.698], [-1.482, 6.628, -16.594], [-1.95, 3.571, -16.6], [1.75, 7.597, -16.379], [4.281, 7.246, -14.551], [-2.373, 9.215, -14.387], [-0.186, 7.521, -14.307], [0.246, 11.428, -14.322], [-0.464, 4.869, -14.162], [0.032, 1.174, -11.864], [-0.022, 3.831, -11.836], [-0.003, 10.78, -11.823], [0.024, 8.177, -11.743], [2.23, 7.327, -10.782], [-2.183, 7.328, -10.725], [2.185, 4.73, -10.75], [-2.204, 4.714, -10.671], [2.167, 4.352, -8.209], [-2.18, 4.347, -8.15], [2.178, 7.028, -8.055], [-2.167, 7.022, -8.013], [0.012, 3.546, -6.877], [-0.004, 0.884, -6.904], [-0.02, 10.639, -6.877], [0.01, 7.975, -6.908], [0.0, 14.177, -4.391], [0.0, 11.513, -4.391], [0.0, 7.088, -4.391], [0.0, 4.424, -4.391], [-2.173, 10.633, -3.136], [-2.173, 7.968, -3.136], [2.173, 10.633, -3.136], [2.173, 7.968, -3.136], [-2.173, 7.088, -0.627], [-2.173, 4.424, -0.627], [2.173, 7.088, -0.627], [2.173, 4.424, -0.627], [0.0, 10.633, 0.627], [0.0, 7.968, 0.627], [0.0, 3.544, 0.627], [0.0, 0.879, 0.627], [0.0, 7.088, 3.136], [0.0, 4.424, 3.136], [0.0, 14.177, 3.136], [0.0, 11.513, 3.136], [2.173, 10.633, 4.391], [2.173, 7.968, 4.391], [-2.173, 10.633, 4.391], [-2.173, 7.968, 4.391], [2.309, 7.038, 6.838], [2.237, 4.379, 6.969], [-2.286, 7.062, 6.854], [-2.239, 4.397, 6.957], [0.018, 7.943, 7.82], [-0.009, 3.444, 7.96], [0.011, 10.562, 8.326], [-0.002, 0.815, 8.302], [0.021, 6.606, 9.976], [-0.057, 3.986, 10.724], [-0.006, 1.253, 10.934], [0.008, 10.914, 11.03], [-1.99, 7.355, 11.59], [2.037, 7.223, 11.663], [-2.196, 4.838, 12.127], [2.12, 4.669, 12.095], [0.064, 8.744, 12.47], [-0.025, 1.988, 13.57], [0.054, 11.371, 14.858], [1.887, 6.332, 14.891], [-3.54, 7.227, 15.088], [2.368, 9.462, 15.147], [1.437, 3.363, 15.117], [-1.125, 5.362, 15.189], [-0.476, 8.384, 15.434], [2.669, 4.535, 17.658], [3.214, 7.583, 17.644], [-0.474, 3.544, 17.743], [0.811, 9.649, 17.868], [0.204, 6.564, 17.774], [-2.954, 5.552, 17.71], [-2.385, 8.592, 17.739], [0.767, 4.796, 20.334], [1.455, 7.818, 20.434], [-2.266, 3.778, 20.468], [-1.028, 9.894, 20.284], [-1.628, 6.864, 20.296], [-0.401, 12.932, 20.232], [0.154, 1.769, 20.311]]}, "structure_relaxed_in_r2scan": {"lattice_angstrom": [[4.346, 7.089, 0.0], [-4.346, 7.089, 0.0], [2.028, 2.999, 39.748]], "species": ["Mg", "Mg", "Mg", "Mg", "Mg", "Mg", "Mg", "Cd", "Mg", "Se", "Mg", "Mg", "Mg", "Se", "Se", "Mg", "Se", "Se", "Mg", "Mg", "Se", "Se", "Cd", "Cd", "Cd", "Se", "Cd", "Se", "Cd", "Se", "Cd", "Se", "Cd", "Se", "Cd", "Se", "Cd", "Se", "Cd", "Se", "Cd", "Se", "Cd", "Se", "Cd", "Se", "Cd", "Se", "Cd", "Se", "Cd", "Se", "Cd", "Se", "Cd", "Se", "Se", "Cd", "Cd", "Se", "Cd", "Se", "Mg", "Se", "Se", "Se", "Mg", "Mg", "Mg", "Se", "Mg", "Mg", "Mg", "Mg", "Mg", "Mg", "Mg", "Mg", "Mg", "Mg", "Mg", "Mg", "Mg", "Mg", "Mg", "Mg", "Mg", "Mg", "Mg", "Mg", "Mg"], "cartesian_positions_angstrom": [[0.492, 1.607, -17.025], [-0.113, 12.738, -16.95], [-0.617, 9.72, -16.9], [1.262, 4.531, -16.684], [-1.436, 6.634, -16.61], [-1.952, 3.577, -16.588], [1.731, 7.629, -16.36], [4.312, 7.236, -14.582], [-2.373, 9.243, -14.45], [-0.227, 7.482, -14.241], [0.228, 11.382, -14.316], [-0.445, 4.817, -14.156], [0.026, 1.157, -11.902], [-0.034, 3.814, -11.789], [-0.007, 10.768, -11.782], [0.008, 8.166, -11.735], [2.225, 7.31, -10.776], [-2.199, 7.315, -10.711], [2.179, 4.713, -10.765], [-2.214, 4.702, -10.685], [2.17, 4.37, -8.188], [-2.183, 4.37, -8.131], [2.181, 7.055, -8.1], [-2.172, 7.056, -8.055], [0.009, 3.555, -6.905], [-0.006, 0.891, -6.887], [-0.02, 10.639, -6.9], [0.012, 7.975, -6.893], [0.0, 14.177, -4.391], [0.0, 11.513, -4.391], [0.0, 7.088, -4.391], [0.0, 4.424, -4.391], [-2.173, 10.633, -3.136], [-2.173, 7.968, -3.136], [2.173, 10.633, -3.136], [2.173, 7.968, -3.136], [-2.173, 7.088, -0.627], [-2.173, 4.424, -0.627], [2.173, 7.088, -0.627], [2.173, 4.424, -0.627], [0.0, 10.633, 0.627], [0.0, 7.968, 0.627], [0.0, 3.544, 0.627], [0.0, 0.879, 0.627], [0.0, 7.088, 3.136], [0.0, 4.424, 3.136], [0.0, 14.177, 3.136], [0.0, 11.513, 3.136], [2.173, 10.633, 4.391], [2.173, 7.968, 4.391], [-2.173, 10.633, 4.391], [-2.173, 7.968, 4.391], [2.316, 7.027, 6.863], [2.25, 4.373, 6.949], [-2.285, 7.046, 6.874], [-2.247, 4.388, 6.94], [0.022, 7.966, 7.764], [-0.006, 3.473, 7.993], [0.01, 10.569, 8.387], [0.008, 0.835, 8.268], [0.034, 6.606, 9.938], [-0.035, 3.979, 10.709], [0.026, 1.246, 10.93], [0.004, 10.91, 11.036], [-1.966, 7.34, 11.511], [2.056, 7.258, 11.548], [-2.192, 4.84, 12.117], [2.135, 4.721, 12.126], [0.08, 8.72, 12.474], [0.036, 1.958, 13.524], [0.085, 11.363, 14.863], [1.93, 6.314, 14.943], [-3.559, 7.233, 15.126], [2.415, 9.407, 15.113], [1.466, 3.349, 15.089], [-1.111, 5.361, 15.173], [-0.429, 8.341, 15.428], [2.657, 4.529, 17.682], [3.202, 7.582, 17.679], [-0.471, 3.539, 17.751], [0.798, 9.64, 17.898], [0.21, 6.558, 17.826], [-2.974, 5.533, 17.749], [-2.381, 8.59, 17.771], [0.732, 4.805, 20.344], [1.408, 7.838, 20.501], [-2.325, 3.793, 20.502], [-1.085, 9.92, 20.304], [-1.67, 6.858, 20.322], [-0.442, 12.949, 20.269], [0.108, 1.788, 20.364]]}}], "notes_on_the_results": {"notes": ["in cell 1 the two interfaces together are rich in the semiconductor's anions, as the search could choose among a face's endings and add atoms; a real contact with fewer to draw on could have another barrier", "at electron barriers under 0.16 eV the Fermi level is inside r²SCAN's own conduction band, whose electrons may hold the barrier up", "in its cell the two crystals have mixed, so the interface isn't abrupt: the barrier there is that of the mixed layer found, and not of the contact's own crystal and face, and the interface energy includes the heat of that reaction, as far as this thin cell and short search let it go", "the search could add or remove atoms at the chemical potentials given, as if from a reservoir, and the interface energy includes what that gained; had the two crystals been their only source, with pure elements left over, the same cells would give −0.60 J/m², or less if those elements reacted in turn", "the calculated gap is 0.2 to 0.4 eV narrower than the measured one"]}, "run_times": ["structure search with the learned potential PET-MAD, 2 runs (91 to 150 atoms): 644 to 806 s each on 16 vCPUs (AMD EPYC).", "r²SCAN relaxation in our DFT code (91 atoms): 74 s on 16 vCPUs (AMD EPYC).", "r²SCAN single point in our DFT code (91 atoms): 354 s on 16 vCPUs (AMD EPYC)."]}